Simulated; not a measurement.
{"formula": "Sc4GeSiC", "space_group": "Cmcm", "property": "orbital make-up of the electronic states", "method": {"name": "r²SCAN, with Löwdin's projections of the states", "program": "our DFT code", "known_error": "In our tests on 61 crystals, our DFT code and VASP agreed within 0.05 eV on a centre and 1 point on a share nine times in ten, but another choice of orbitals often changes a share by 10 to 60% of itself, and typically moves a centre by 0.1 eV, or by 0.3 for an early metal's d and 0.7 for a metal's p."}, "notes": ["Our DFT code projects the states on free atoms' orbitals, made orthogonal by Löwdin's method, and our own script averages over energy, so counts and shares are approximate.", "A shell's centre is the mean energy of the middle 80% of its filled states, over all its element's atoms, and its marks are the means around their 10% and 90% points. Its count includes its share of the bonds, so a formally empty shell has one too.", "Energies are from the Fermi level, and states are counted down to −17 eV. A shell may have gaps between its marks, so its centre is a mean and needn't be a level. Weight in a distant band can pull a mark far out, and the centre too.", "Densities of states are of both spins, and are converged to about 5%, except beside narrow peaks and in dips. Those at the Fermi level are averaged over about 0.1 eV, so beside a steep edge they take in its tail.", "The rest of the states lies in shells that aren't named, such as most elements' outer s, or in no orbital, as between the atoms. Most metals' empty p shells aren't projected on, so their neighbours' counts and shares take in part of that weight.", "The d shell of Sc is wide enough to take in part of the neighbours' states, so its weight in the filled states and at the Fermi level can be too high."], "structure": {"cell": {"a": 6.112, "b": 14.144, "c": 6.113}, "sites": [["Sc", "4c", 0, 0.0856, 0.25], ["Sc", "4c", 0, 0.4137, 0.25], ["Sc", "8d", 0.25, 0.25, 0], ["Ge", "4c", 0, 0.6105, 0.25], ["Si", "4c", 0, 0.8885, 0.25], ["C", "4c", 0, 0.2498, 0.25]], "relaxed_in": "r²SCAN", "starting_structure": "a calculated one from the Alexandria database"}, "values": {"filled_shells": {"Sc 3d": {"electrons_per_atom": 1.7, "centre_eV": -2.48, "lower_mark_eV": null, "upper_mark_eV": -1.0}, "Ge 4s": {"electrons_per_atom": 1.5, "centre_eV": -8.53, "lower_mark_eV": -8.9, "upper_mark_eV": -6.9}, "Ge 4p": {"electrons_per_atom": 3.5, "centre_eV": -2.2, "lower_mark_eV": -3.9, "upper_mark_eV": -1.2}, "Si 3p": {"electrons_per_atom": 3.5, "centre_eV": -2.18, "lower_mark_eV": -3.8, "upper_mark_eV": -1.2}, "C 2p": {"electrons_per_atom": 3.4, "centre_eV": -2.94, "lower_mark_eV": -4.2, "upper_mark_eV": -1.8}}, "states_at_the_fermi_level_per_eV_per_atom": 0.08, "mean_states_per_eV_per_atom_in_ranges_from_the_fermi_level": {"−1.5 to 0 eV": 0.31, "−0.3 to 0 eV": 0.045, "0 to 0.3 eV": 0.31, "0 to 1.5 eV": 0.67}, "shares_at_the_fermi_level_percent": {"Sc 3d": 77, "Si 3p": 7, "Ge 4p": 7, "C 2p": 3, "the rest": 5}, "states_at_the_fermi_level_per_eV_per_atom_of_its_element": {"Sc 3d": 0.11, "Ge 4s": 0.002, "Ge 4p": 0.04, "Si 3p": 0.04, "C 2p": 0.015}}, "ground_state": {"method": "r²SCAN", "program": "our DFT code", "energy_above_hull_meV_per_atom": 26, "magnetic_order": "none"}, "notes_on_the_results": {"notes": ["Part of Sc 3d lies far down, among the s bands, which pull its lower mark down to −6.9 eV, so that isn't given as a value.", "Within 1.5 eV of the Fermi level the density of states, per eV and atom and averaged over about 0.1 eV, is highest (1.11) at the upper end of that range. Within 1.5 eV of the Fermi level it is lowest (0.040) at −0.15 eV."]}, "run_times": {"this_property": ["Our DFT code, r²SCAN single point with density of states (14 atoms, 294 k-points, 1,584-point k-mesh for the density of states): 46 s on 16 vCPUs (AMD EPYC)."]}}